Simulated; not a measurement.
{"formula": "Sc3In", "space_group": "P6_3/mmc", "property": "plasma frequency and Fermi velocity", "method": {"name": "r²SCAN", "program": "The DFT code and BoltzTraP2 26.3.1", "known_error": "In our tests on 28 metals, its plasma frequencies missed the measured ones by 13% in the median and were mostly too high, most of all in the magnets Fe and FeSn, at 1.7 and 2.6 times the measured."}, "notes": ["BoltzTraP2 interpolated the bands from 98 irreducible k-points. The sums over the Fermi surface are at 300 K, without spin–orbit coupling. The plasma frequency is Drude's, unscreened. All electrons are taken to have one mean free path λ, which isn't calculated. Correlations that make electrons heavier are left out.", "These are the figures of the magnetic order that is given, and can change much with that order.", "The remaining notes are on the crystal's structure and ground state.", "r²SCAN can give a metal moments that are too large, or that the real one lacks, and can choose the wrong order."], "caution": "The crystal's structure or ground state is in some doubt; see the notes after the results.", "structure": {"cell": {"a": 6.402, "c": 5.215}, "sites": [["Sc", "6h", 0.8307, 0.6614, 0.25], ["In", "2c", "1/3", "2/3", 0.25]], "relaxed_in": "r²SCAN", "starting_structure": "a measured one from the Crystallography Open Database"}, "values": {"plasma_frequency_eV": 2.33, "rms_fermi_velocity_1e5_m_per_s": 2.51, "resistivity_times_mean_free_path_1e-16_ohm_m2": 24.9, "lowest_plasma_frequency_eV": 2.3, "highest_plasma_frequency_eV": 2.37, "resistivity_times_mean_free_path_along_best_axis_1e-16_ohm_m2": 24.7, "resistivity_times_mean_free_path_along_worst_axis_1e-16_ohm_m2": 25.4, "spin_polarisation_of_current_percent": 39}, "ground_state": {"method": "r²SCAN", "program": "dft", "energy_above_hull_meV_per_atom": 0, "magnetic_order": "ferromagnetic"}, "notes_on_the_results": {"notes": ["The plasma frequency is 2.30 eV in the ab plane and 2.37 along c, with a root mean square of 2.33.", "The resistivity times λ is 24.7 × 10⁻¹⁶ Ω m² in the ab plane and 25.4 along c, with a harmonic mean of 24.9.", "The mean plasma frequency is 1.94 eV for the majority spin and 1.29 eV for the minority spin, which add in squares. In these sums the two spins have 0.69 and 0.07 states per eV and atom, with root-mean-square velocities of 2.20 and 4.47 × 10⁵ m/s. With one relaxation time, the current's spin polarisation is 39%, in favour of the majority spin.", "The remaining notes are on the crystal's structure and ground state.", "Learned potentials relaxed some other structures of this formula and put them higher, and DFT didn't calculate them, so one may still be lower."]}, "run_times": {"this_property": ["r²SCAN single point with band energies, 3 runs (8 atoms, 640 k-points, spin-polarised): from 25 s (bands at 50 k-points) to 46 s (bands at 320 k-points) on 16 vCPUs (AMD EPYC), summing to 1.7 min.", "BoltzTraP2, band interpolation and Boltzmann transport, 2 runs (8 atoms, 14 bands): 2 s (50 irreducible k-points) and 3 s (98 irreducible k-points) on 4 vCPUs (AMD EPYC).", "Together these used 27 vCPU-minutes."]}}